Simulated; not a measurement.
{"formula": "Rh2WGa", "space_group": "P4/mmm", "property": "relaxed structure and formation energy", "method": {"name": "r²SCAN", "program": "dft", "known_error": "On alloys and other crystals with few anions or none in our tests, it missed measured formation enthalpies by 0.05 eV per atom and volumes by 1.5% on average. Its competing phases and elements may have used any of our builds. Put on one zero, their energies agreed within 0.13 meV per atom in nine of ten, but about one magnetic run in fifty ended in another state."}, "notes": ["A learned potential took the relaxation's first steps, and DFT finished it. No distortion of lower symmetry was looked for, except any that an order of spins or orbitals brings, so the crystal may be unstable against one.", "The values with spin–orbit coupling rest on a further run, with no atom moved. All the others leave it out.", "The hull is built from a list of measured and predicted phases of these elements, in the same method. Most of those were relaxed by a learned potential and then loosely by DFT, which in a few left the potential's cell as it was.", "In our tests the cohesive energies of 22 transition metals missed by 0.4 eV per atom on average, and a compound carries its elements' errors in proportion.", "The states at the Fermi level are averaged over about 0.1 eV.", "The formation energy is relative to fcc Rh, bcc W and α-Ga.", "Our list of phases has no other structure of this formula, so none was compared."], "structure": {"cell": {"a": 2.815, "c": 7.086}, "sites": [["Rh", "2g", 0, 0, 0.2645], ["W", "1c", 0.5, 0.5, 0], ["Ga", "1d", 0.5, 0.5, 0.5]], "relaxed_in": "r²SCAN", "before_relaxation": {"source": "a calculated one from the Alexandria database", "space_group": "P4/mmm", "cell": {"a": 2.841, "c": 7.169}, "sites": [["Rh", "2g", 0, 0, 0.2623], ["W", "1c", 0.5, 0.5, 0], ["Ga", "1d", 0.5, 0.5, 0.5]]}}, "values": {"formation_energy_eV_per_atom": -0.448, "energy_above_hull_meV_per_atom": 15, "cohesive_energy_eV_per_atom": 5.87, "band_gap_eV": 0.0, "states_at_fermi_level_per_eV_per_atom": 0.34, "unenhanced_sommerfeld_coefficient_mJ_per_K2_per_mol_of_atoms": 0.8, "density_g_per_cm3": 13.59, "volume_Å3_per_atom": 14.03, "magnetic_order": "none", "formation_energy_with_spin_orbit_eV_per_atom": -0.439, "band_gap_with_spin_orbit_eV": 0.0, "states_at_fermi_level_with_spin_orbit_per_eV_per_atom": 0.34, "dimensions_of_bonding": 3, "is_polar": false, "nearest_neighbours_Å": {"Rh–Ga": 2.6, "Rh–W": 2.73}, "neighbours": {"Rh": "4 Ga at 2.60 Å, 4 W at 2.73 Å and 4 Rh at 2.81 Å [cuboctahedron]", "W": "8 Rh at 2.73 Å and 4 W at 2.81 Å [cuboctahedron]", "Ga": "8 Rh at 2.60 Å and 4 Ga at 2.81 Å [cuboctahedron]"}, "shortest_distances_of_other_pairs_Å": {"W–Ga": 3.54}, "lowest_mixture_of_other_formulas": [{"formula": "RhGa", "space_group": "Pm-3m", "share_of_atoms": 0.5, "formation_energy_eV_per_atom": -0.727, "structure_is_from": "the Materials Project"}, {"formula": "WRh2", "space_group": "Pnma", "share_of_atoms": 0.375, "formation_energy_eV_per_atom": -0.264, "structure_is_from": "Alexandria"}, {"formula": "W", "share_of_atoms": 0.125}], "energy_above_that_mixture_meV_per_atom": 15}, "notes_on_the_results": {"notes": ["No lower state came from starting with parallel or opposed spins."]}, "run_times": {"relaxation_and_ground_state": ["The learned potential PET-MAD, first guess at the structure, which DFT may not use (4 atoms): 9 s on 4 vCPUs (AMD EPYC).", "r²SCAN single point, 11 runs: from 5 s (4 atoms, 588 k-points, light settings) to 17 s (8 atoms, 400 k-points, spin-polarised, light settings) on 4 vCPUs (AMD EPYC), summing to 94 s.", "r²SCAN relaxation (4 atoms, 726 k-points, 5 steps): 9 s on 4 vCPUs (AMD EPYC).", "r²SCAN relaxation (4 atoms, 3,888 k-points, 6 steps): 13 s on 16 vCPUs (AMD EPYC).", "r²SCAN single point with band energies (4 atoms, 768 k-points, bands at 333 k-points): 10 s on 4 vCPUs (AMD EPYC).", "r²SCAN single point with density of states (4 atoms, 3,200 k-points): 17 s on 4 vCPUs (AMD EPYC).", "r²SCAN+SOC single point with density of states (4 atoms, 3,200 k-points): 17 s on 16 vCPUs (AMD EPYC).", "Together these used 17 vCPU-minutes."]}}